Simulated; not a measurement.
{"formula": "CdGa2I2Br2", "space_group": "C2/m", "property": "effective masses", "method": {"name": "r²SCAN+rVV10 without spin–orbit coupling or phonons, as the bare bands' conductivity masses, averaged over each edge's carriers at 300 K", "program": "The DFT code and BoltzTraP2 26.3.1", "known_error": "In our tests against HSE06 with spin–orbit coupling, r²SCAN's mean masses were 8% off for the electrons of 12 semiconductors and 13% off for the holes of nine, which were mostly too light."}, "notes": ["A carrier's mass is the harmonic mean over directions.", "The distance to the next band is the least at one k-point, among the states within 0.1 eV of the edge.", "Spin–orbit coupling on its heavy atoms can change the masses markedly.", "Coordinates of k are in the reciprocal axes of the conventional cell.", "The remaining notes are on the crystal's structure and ground state.", "The gap of a halide in r²SCAN+rVV10 is typically 25 to 35% too narrow, by our tests."], "caution": "Some of these results are doubtful; see the notes after them.", "structure": {"cell": {"a": 14.702, "b": 4.237, "c": 8.441, "beta": 120.39}, "sites": [["Cd", "2a", 0, 0, 0], ["Ga", "4i", 0.1308, 0, 0.5391], ["I", "4i", 0.4513, 0, 0.1933], ["Br", "4i", 0.2101, 0, 0.2892]], "relaxed_in": "r²SCAN+rVV10", "starting_structure": "a calculated one from the Alexandria database"}, "values": {"electron_mass_mₑ": 0.74, "electron_masses_by_direction_mₑ": {"along b": 0.46, "at 10° from c": 0.72, "at 10° from the normal to the bc plane": 1.9}, "electron_mass_within_layers_mₑ": 0.7, "electron_density_of_states_mass_mₑ": 1.7, "effective_density_of_conduction_states_at_300_K_per_cm3": 5.5e+19, "conduction_bottom_at": "near k = (0.01, 0.48, −0.5)", "distance_to_the_next_conduction_band_eV": 1.11, "hole_mass_mₑ": 0.86, "hole_masses_by_direction_mₑ": {"along b": 0.64, "along c": 0.71, "normal to the bc plane": 1.9}, "hole_mass_within_layers_mₑ": 0.84, "hole_density_of_states_mass_mₑ": 2.6, "effective_density_of_valence_states_at_300_K_per_cm3": 1.1e+20, "valence_top_at": "near k = (0.47, 0.12, −0.54)", "distance_to_the_next_valence_band_eV": 0.06}, "ground_state": {"method": "r²SCAN+rVV10", "program": "dft", "energy_above_hull_meV_per_atom": 91, "magnetic_order": "none"}, "notes_on_the_results": {"notes": ["HSE06 puts the conduction bottom near k = (0, 0.31, 0), so the electrons' masses may differ from these."]}, "run_times": {"this_property": ["r²SCAN+rVV10 single point with band energies, 3 runs (7 atoms, 48 k-points): from 9 s (bands at 14 k-points) to 20 s (bands at 69 k-points) on 4 vCPUs (Intel Xeon), summing to 39 s.", "r²SCAN+rVV10 single point with band energies, 4 runs (7 atoms, 48 k-points): from 9 s (bands at 254 k-points) to 17 s (bands at 320 k-points) on 16 vCPUs (Intel Xeon), summing to 54 s.", "BoltzTraP2, band interpolation and Boltzmann transport (7 atoms, 3 bands, 578 irreducible k-points): 27 s on 4 vCPUs (AMD EPYC).", "Together these used 19 vCPU-minutes."]}}